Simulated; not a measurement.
{"formula": "C8H7Cl2NO", "space_group": "P2_1/c", "property": "electric field gradients and quadrupole couplings", "method": {"name": "r²SCAN+rVV10", "program": "dft", "known_error": "In our tests on 74 crystals, 83 quadrupole couplings of various elements lay typically 10% from the measured ones, and within 25% four times in five, though small ones can be far off."}, "notes": ["The gradients are for atoms at rest. Vzz is the tensor's principal value of largest size. A coupling is the size of eQVzz/h, for the isotope's tabulated quadrupole moment Q (Stone, IAEA, INDC(NDS)-0833, 2021). A site's number counts its element's sites in the structure's order.", "Our tests had no ²H, and no ¹⁴N in a molecule. Where water or a CH₃, NH₃ or NH₄ group turns, a measured coupling is an average, and can be far smaller.", "The remaining notes are on the crystal's structure and ground state.", "In a crystal of molecules, the gap in r²SCAN+rVV10 was typically 35 to 45% narrower than by G₀W₀ in our tests."], "caution": "Some of these results are doubtful; see the notes after them.", "values": {"sites": {"C1": {"Vzz_1e21_V_per_m2": 2.37, "asymmetry": 0.2}, "C2": {"Vzz_1e21_V_per_m2": 3.08, "asymmetry": 1.0}, "C3": {"Vzz_1e21_V_per_m2": -2.28, "asymmetry": 0.06}, "C4": {"Vzz_1e21_V_per_m2": 2.6, "asymmetry": 0.25}, "C5": {"Vzz_1e21_V_per_m2": -3.45, "asymmetry": 0.72}, "C6": {"Vzz_1e21_V_per_m2": 3.79, "asymmetry": 0.62}, "C7": {"Vzz_1e21_V_per_m2": 2.25, "asymmetry": 0.29}, "C8": {"Vzz_1e21_V_per_m2": 1.01, "asymmetry": 0.33}, "H1": {"Vzz_1e21_V_per_m2": 2.86, "asymmetry": 0.07, "isotope": "2H", "quadrupole_coupling_size_MHz": 0.197, "highest_NQR_line_MHz": 0.151}, "H2": {"Vzz_1e21_V_per_m2": 2.82, "asymmetry": 0.06, "isotope": "2H", "quadrupole_coupling_size_MHz": 0.195, "highest_NQR_line_MHz": 0.149}, "H3": {"Vzz_1e21_V_per_m2": 3.13, "asymmetry": 0.21, "isotope": "2H", "quadrupole_coupling_size_MHz": 0.216, "highest_NQR_line_MHz": 0.174}, "H4": {"Vzz_1e21_V_per_m2": 2.85, "asymmetry": 0.06, "isotope": "2H", "quadrupole_coupling_size_MHz": 0.197, "highest_NQR_line_MHz": 0.151}, "H5": {"Vzz_1e21_V_per_m2": 2.83, "asymmetry": 0.03, "isotope": "2H", "quadrupole_coupling_size_MHz": 0.196, "highest_NQR_line_MHz": 0.148}, "H6": {"Vzz_1e21_V_per_m2": 2.87, "asymmetry": 0.08, "isotope": "2H", "quadrupole_coupling_size_MHz": 0.199, "highest_NQR_line_MHz": 0.153}, "H7": {"Vzz_1e21_V_per_m2": 2.78, "asymmetry": 0.03, "isotope": "2H", "quadrupole_coupling_size_MHz": 0.192, "highest_NQR_line_MHz": 0.145}, "O": {"Vzz_1e21_V_per_m2": -14.9, "asymmetry": 0.28, "isotope": "17O", "quadrupole_coupling_size_MHz": 9.21, "highest_NQR_line_MHz": 2.72}, "N": {"Vzz_1e21_V_per_m2": -7.59, "asymmetry": 0.38, "isotope": "14N", "quadrupole_coupling_size_MHz": 3.75, "highest_NQR_line_MHz": 3.17}, "Cl1": {"Vzz_1e21_V_per_m2": 35.4, "asymmetry": 0.13, "Vzz_axis": "towards a neighbouring C", "isotope": "35Cl", "quadrupole_coupling_size_MHz": 70.0, "highest_NQR_line_MHz": 35.1}, "Cl2": {"Vzz_1e21_V_per_m2": 34.9, "asymmetry": 0.1, "Vzz_axis": "towards a neighbouring C", "isotope": "35Cl", "quadrupole_coupling_size_MHz": 68.9, "highest_NQR_line_MHz": 34.5}}}, "structure": {"cell": {"a": 5.824, "b": 4.696, "c": 30.117, "beta": 99.99}, "sites": [["C", "4e", 0.0071, -0.0437, 0.3004], ["C", "4e", 0.0977, 0.2488, 0.8664], ["C", "4e", 0.0973, 0.6497, 0.1171], ["C", "4e", 0.1486, 0.3428, 0.8255], ["C", "4e", 0.1869, 0.1427, 0.6833], ["C", "4e", 0.2261, 0.5776, 0.045], ["C", "4e", 0.2416, 0.4511, 0.1428], ["C", "4e", 0.2782, 0.7741, 0.5039], ["H", "4e", 0.0482, -0.1213, 0.2688], ["H", "4e", 0.1918, 0.569, 0.4981], ["H", "4e", 0.1344, 0.5403, 0.5692], ["H", "4e", 0.3011, 0.2611, 0.8136], ["H", "4e", 0.23, 0.5873, 0.9748], ["H", "4e", 0.3947, 0.1276, 0.6311], ["H", "4e", 0.4658, 0.7375, 0.5079], ["O", "4e", 0.2532, 0.1812, 0.5502], ["N", "4e", 0.1461, 0.7534, 0.5757], ["Cl", "4e", 0.2839, 0.4912, 0.3981], ["Cl", "4e", 0.368, 0.1087, 0.2147]], "relaxed_in": "r²SCAN+rVV10", "starting_structure": "a measured one from the Crystallography Open Database"}, "ground_state": {"method": "r²SCAN+rVV10", "program": "dft", "energy_above_hull_meV_per_atom": 263, "magnetic_order": "none"}, "notes_on_the_results": {"notes": ["By Löwdin's projections, Cl1's p orbital along the axis of Vzz holds 1.26 electrons, and the two across it 1.93 each on average; Cl2's p orbital along the axis of Vzz holds 1.27 electrons, and the two across it 1.94 each on average. These counts move charge from anions to cations, so they compare only between sites with like neighbours, and to about 0.03 electron. In our tests such counts followed large changes of a gradient, but not always those of about 10%.", "Where the asymmetry is near 1, Vzz's sign and axis say little.", "The remaining notes are on the crystal's structure and ground state.", "The crystal's relaxation moved far from the starting structure.", "Its volume ends 9% smaller and its cell's c ends 7% shorter than in the measured structure from which it began. The calculation leaves out thermal and zero-point expansion."]}, "run_times": {"this_property": ["r²SCAN+rVV10 single point with electric field gradients (76 atoms, 48 k-points): 19 s on 16 vCPUs (Intel Xeon).", "r²SCAN+rVV10 single point (76 atoms, 48 k-points): 45 s on 16 vCPUs (Intel Xeon).", "Together these used 17 vCPU-minutes."]}}